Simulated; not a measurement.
{"formula": "CoCu", "space_group": "P3m1", "property": "magnetic ground state among collinear orders", "method": {"name": "r²SCAN", "program": "dft", "known_error": "On metals of V to Ni other than oxides and halides in our tests, it told rightly whether a magnet has a net moment or is an antiferromagnet in 82 of 96, made strong magnets' net moments 14% too large on average, and gave moments to 13 of 22 that have no magnetic order. Its competing phases and elements may have used any of our builds. Put on one zero, their energies agreed within 0.13 meV per atom in nine of ten, but about one magnetic run in fifty ended in another state."}, "notes": ["The moments are spins alone, and a site's is that within a sphere whose radius is about 0.4 of its atom's shortest bond.", "A label such as Co1 counts that element's sites, in the structure's order.", "Moments that are too large can reverse the polarisation's sign, as they do in iron.", "r²SCAN puts the magnetic metals Cr, Fe and Co too low in energy beside many of their compounds, so one that has been made can seem unstable, most of all where that element is among its competing phases.", "In our tests r²SCAN made most magnetic metals' net moments too large, a few by over half. A weak moment can be several times too large, and even a large one may not be real."], "caution": "Some of these results are doubtful; see the notes after them.", "structure": {"cell": {"a": 2.497, "c": 16.455}, "sites": [["Co", "1a", 0, 0, 0], ["Co", "1a", 0, 0, 0.3641], ["Co", "1b", "1/3", "2/3", 0.1199], ["Co", "1c", "2/3", "1/3", 0.2438], ["Cu", "1a", 0, 0, 0.7452], ["Cu", "1b", "1/3", "2/3", 0.4916], ["Cu", "1b", "1/3", "2/3", 0.872], ["Cu", "1c", "2/3", "1/3", 0.6183]], "relaxed_in": "r²SCAN", "starting_structure": "a calculated one from the Open Quantum Materials Database"}, "values": {"magnetic_order": "ferromagnetic", "kind_of_order_is_decided_in_this_method": false, "net_moment_μB_per_formula_unit": 1.81, "magnetisation_T": 0.95, "site_moments_μB": {"Co1": 1.92, "Co2": 1.91, "Co3": 1.94, "Co4": 1.94}, "spin_polarisation_at_fermi_level_percent": -46, "list_of_orders": [{"order": "spins opposed in none of the Co1–Co3 pairs at 2.44 Å, none of the Co2–Co4 pairs at 2.45 Å, none of the Co3–Co4 pairs at 2.50 Å and all of the Co1–Co2 pairs at 10.46 Å", "energy_meV_per_magnetic_atom": -0.6}, {"order": "parallel spins", "energy_meV_per_magnetic_atom": 0}, {"order": "spins opposed in none of the Co1–Co3 pairs at 2.44 Å, none of the Co2–Co4 pairs at 2.45 Å, all of the Co3–Co4 pairs at 2.50 Å and none of the Co1–Co2 pairs at 10.46 Å", "energy_meV_per_magnetic_atom": 80}, {"order": "spins opposed in all of the Co1–Co3 pairs at 2.44 Å, none of the Co2–Co4 pairs at 2.45 Å, none of the Co3–Co4 pairs at 2.50 Å and none of the Co1–Co2 pairs at 10.46 Å", "energy_meV_per_magnetic_atom": 103}]}, "ground_state": {"method": "r²SCAN", "program": "dft", "energy_above_hull_meV_per_atom": 41}, "notes_on_the_results": {"notes": ["By their coarse meshes of k-points, the list's energies can be several meV off.", "The polarisation is averaged over about 0.1 eV, and is negative since it favours the minority spin.", "The magnetic order is undecided, since the lowest states are too close to rank with confidence. One of them has opposed spins and no net moment, and the values are for another.", "This is the lowest state found from 34 collinear starts. The list's distances and energies, per Co, are from rougher runs with fewer k-points, on the structure relaxed from parallel spins. With the full k-points, and relaxed only where that promised a gain, the best other state lies 0.9 meV per Co higher. The list leaves out further states, from +82 up."]}}